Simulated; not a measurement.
{"formula": "SrMg3Pt", "space_group": "P2_1/m", "property": "electric field gradients and quadrupole couplings", "method": {"name": "r²SCAN", "program": "dft", "known_error": "These runs use's own PAW data, which differ from the ground state's."}, "notes": ["The gradients are for atoms at rest. Vzz is the tensor's principal value of largest size. A coupling is the size of eQVzz/h, for the isotope's tabulated quadrupole moment Q (Stone, IAEA, INDC(NDS)-0833, 2021). A site's number counts its element's sites in the structure's order.", "Spin–orbit coupling is left out, which can move the gradients at and beside Pt. In our tests it moved some heavy elements' by next to nothing, and Bi's in Bi₂Se₃ by over half.", "We haven't compared a gradient at Pt with measurement, so the known error doesn't cover it."], "caution": "Some of these results are doubtful; see the notes after them.", "values": {"sites": {"Sr": {"Vzz_1e21_V_per_m2": 4.64, "asymmetry": 0.85, "isotope": "87Sr", "quadrupole_coupling_size_MHz": 34.2, "highest_NQR_line_MHz": 5.36}, "Mg1": {"Vzz_1e21_V_per_m2": -1.83, "asymmetry": 0.07, "isotope": "25Mg", "quadrupole_coupling_size_MHz": 8.8, "highest_NQR_line_MHz": 2.64}, "Mg2": {"Vzz_1e21_V_per_m2": 1.06, "asymmetry": 0.47, "isotope": "25Mg", "quadrupole_coupling_size_MHz": 5.1, "highest_NQR_line_MHz": 1.47}, "Pt": {"Vzz_1e21_V_per_m2": 16.3, "asymmetry": 0.57, "Vzz_axis": "along a"}}}, "structure": {"cell": {"a": 5.897, "b": 6.168, "c": 7.35, "beta": 112.53}, "sites": [["Sr", "2e", 0.0762, 0.25, 0.3789], ["Mg", "2e", 0.0408, 0.25, 0.876], ["Mg", "4f", 0.4714, 0.504, 0.209], ["Pt", "2e", 0.6581, 0.25, 0.5366]], "relaxed_in": "r²SCAN", "starting_structure": "a calculated one from the Alexandria database"}, "ground_state": {"method": "r²SCAN", "program": "dft", "energy_above_hull_meV_per_atom": 83, "magnetic_order": "none"}, "notes_on_the_results": {"notes": ["By Löwdin's projections in the DFT code, Pt's d orbitals hold 9.41 electrons, and dxy + dx²−y² − (dxz + dyz)/2 − dz² is +0.01, with z along the axis of Vzz. These counts move charge from anions to cations, so they compare only between sites with like neighbours, and to about 0.03 electron. A positive imbalance makes Vzz more positive, but uneven p orbitals, which aren't counted, often outweigh it.", "The gradient at Pt is what is left of large parts that cancel.", "At Sr, Mg1 and Mg2, a coarser mesh of k-points may change the gradient by up to a quarter, or by 0.04 × 10²¹ V/m² where it is small.", "Where the asymmetry is near 1, Vzz's sign and axis say little."]}, "run_times": {"this_property": ["r²SCAN single point with electric field gradients (10 atoms, 1,584 k-points): 83 s on 16 vCPUs (Intel Xeon).", "r²SCAN single point with electric field gradients on a coarser k-mesh as a check (10 atoms, 756 k-points): 2.4 min on 4 vCPUs (Intel Xeon).", "r²SCAN single point (10 atoms, 350 k-points): 16 s on 16 vCPUs (Intel Xeon).", "Together these used 36 vCPU-minutes."]}}